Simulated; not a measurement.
{"formula": "K4Sc3RuO8", "space_group": "R-3m", "property": "magnetic ground state among collinear orders", "method": {"name": "r²SCAN", "program": "dft", "known_error": "On insulators without a U in our tests, it told rightly whether a magnet has a net moment or is an antiferromagnet in 124 of 135, missed measured ordered moments by 0.4 μB on average, and gave an order to 9 of 22 that really have none. Its competing phases and elements may have used any of our builds. Put on one zero, their energies agreed within 0.13 meV per atom in nine of ten, but about one magnetic run in fifty ended in another state."}, "notes": ["The moments are spins alone, and a site's is that within a sphere whose radius is about 0.4 of its atom's shortest bond. That holds only a third to three quarters of a 4d or 5d ion's spin.", "A label such as O2 counts that element's sites, in the structure's order.", "The nearest spins form triangles, whose three spins can't all be opposed. So a non-collinear order, which this search leaves out, may be lower."], "caution": "Some of these results are doubtful; see the notes after them.", "structure": {"cell": {"a": 6.376, "c": 18.219}, "sites": [["K", "3a", 0, 0, 0], ["K", "9e", 0.5, 0, 0], ["Sc", "9d", 0.5, 0, 0.5], ["Ru", "3b", 0, 0, 0.5], ["O", "6c", 0, 0, 0.2261], ["O", "18h", 0.1667, 0.8333, 0.1067]], "relaxed_in": "r²SCAN", "starting_structure": "a calculated one from the Alexandria database"}, "values": {"magnetic_order": "antiferromagnetic", "kind_of_order_is_decided_in_this_method": true, "net_moment_μB_per_formula_unit": 0.0, "site_moments_μB": {"Ru": [0.66, -0.66], "O2": 0.0}, "list_of_orders_from_another_structure_or_filling": [{"order": "the ground state's order (spins opposed in all of the Ru–Ru pairs at 6.35 Å, half at 6.39 Å and 2/3 at 7.10 Å)", "energy_meV_per_magnetic_atom": -3.9}, {"order": "spins opposed in none of the Ru–Ru pairs at 6.35 Å, none at 6.39 Å and all at 7.10 Å", "energy_meV_per_magnetic_atom": -0.3}, {"order": "spins opposed in none of the Ru–Ru pairs at 6.35 Å, all at 6.39 Å and 1/3 at 7.10 Å", "energy_meV_per_magnetic_atom": -0.2}, {"order": "parallel spins", "energy_meV_per_magnetic_atom": 0}]}, "ground_state": {"method": "r²SCAN", "program": "dft", "energy_above_hull_meV_per_atom": 45}, "notes_on_the_results": {"notes": ["By their coarse meshes of k-points, the list's energies can be several meV off.", "The runs in the list of orders had another structure, spin state or filling of the orbitals than the ground state, so their energies don't measure the coupling of its spins.", "Spins are opposed in 2/3 of the Ru–Ru pairs at 6.38 Å and in 2/3 at 7.10 Å. The spins form alternating (012) layers, 4.7 Å apart. With its spins parallel, the net moment is 1.00 μB per formula unit, which counts the spin outside the spheres too.", "This is the lowest state found from 12 collinear starts. The list's distances and energies, per Ru, are from rougher runs with fewer k-points, on one structure close to the final one. With the two compared states relaxed and with the full k-points, this state lies 3.9 meV per Ru below parallel spins. The list leaves out further states, from +0.1 up.", "Parallel spins gain 122 meV per Ru on leaving the crystal's symmetry, under which the electrons share a degenerate level's orbitals equally. That comes from filling some of those orbitals rather than others, together with the distortion, and mostly from the filling if the atoms hardly move. The comparison of the orders allows for it.", "A distortion to a lower symmetry strains the crystal by up to 0.4% and shifts atoms by up to 0.05 Å, which is averaged out in the structure that is given. Before that averaging, Ru has 6 O (4 at 2.11 and 2 at 2.20 Å).", "Without a U, the gap in r²SCAN of a compound with moments on an open d shell can be several times too narrow.", "The ground state leaves out spin–orbit coupling, which is strong on Ru, and can change or remove the moments, and with them the order and any gap."]}}